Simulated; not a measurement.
{"formula": "NaAg3Cl6", "space_group": "Cmmm", "property": "relaxed structure and formation energy", "method": {"name": "r²SCAN+rVV10", "program": "dft"}, "notes": ["A learned potential took the relaxation's first steps, and DFT finished it. No distortion of lower symmetry was looked for, except any that an order of spins or orbitals brings, so the crystal may be unstable against one.", "The hull is built from a list of measured and predicted phases of these elements, in the same method. Most of those were relaxed by a learned potential and then loosely by DFT, which in a few left the potential's cell as it was.", "In our tests the cohesive energies of 22 transition metals missed by 0.4 eV per atom on average, and a compound carries its elements' errors in proportion.", "The states at the Fermi level are averaged over about 0.1 eV.", "A label such as Ag1 counts that element's sites, in the structure's order.", "The formation energy is relative to bcc Na, fcc Ag and Cl₂ molecules.", "Our list of phases has no other structure of this formula, so none was compared."], "caution": "Some of these results are doubtful; see the notes after them.", "structure": {"cell": {"a": 9.134, "b": 13.259, "c": 3.991}, "sites": [["Na", "2a", 0, 0, 0], ["Ag", "2b", 0.5, 0, 0], ["Ag", "4f", 0.25, 0.25, 0.5], ["Cl", "4j", 0, 0.1601, 0.5], ["Cl", "8p", 0.189, 0.3759, 0]], "relaxed_in": "r²SCAN+rVV10", "before_relaxation": {"source": "a calculated one from the Open Quantum Materials Database", "space_group": "Cmmm", "cell": {"a": 9.138, "b": 13.246, "c": 4.219}, "sites": [["Na", "2a", 0, 0, 0], ["Ag", "2b", 0.5, 0, 0], ["Ag", "4f", 0.25, 0.25, 0.5], ["Cl", "4j", 0, 0.1587, 0.5], ["Cl", "8p", 0.1906, 0.3744, 0]]}}, "values": {"formation_energy_eV_per_atom": -0.885, "energy_above_hull_meV_per_atom": 41, "cohesive_energy_eV_per_atom": 2.74, "band_gap_eV": 0.0, "states_at_fermi_level_per_eV_per_atom": 0.32, "unenhanced_sommerfeld_coefficient_mJ_per_K2_per_mol_of_atoms": 0.76, "density_g_per_cm3": 3.84, "volume_Å3_per_atom": 24.17, "magnetic_order": "none", "dimensions_of_bonding": 3, "is_polar": false, "nearest_neighbours_Å": {"Ag–Cl": 2.38, "Na–Cl": 2.91}, "neighbours": {"Na": "8 Cl (4 at 2.91 and 4 at 3.28 Å)", "Ag1": "4 Cl at 2.38 Å [AgCl₄ square]", "Ag2": "6 Cl (2 at 2.58 and 4 at 2.66 Å) [AgCl₆ octahedron, angles 83 to 97°]", "Cl1": "2 Ag at 2.58 Å (125° apart) and 2 Na at 2.91 Å", "Cl2": "3 Ag (1 at 2.38 and 2 at 2.66 Å) and 1 Na at 3.28 Å"}, "shortest_distances_of_other_pairs_Å": {"Na–Na": 3.99, "Ag–Ag": 3.99}, "lowest_mixture_of_other_formulas": [{"formula": "Ag3Cl5", "space_group": "C2/m", "share_of_atoms": 0.8, "formation_energy_eV_per_atom": -0.621, "structure_is_by_analogy": true}, {"formula": "NaCl", "space_group": "Fm-3m", "share_of_atoms": 0.2, "formation_energy_eV_per_atom": -2.147, "structure_is_from": "the Materials Project"}], "energy_above_that_mixture_meV_per_atom": 41}, "notes_on_the_results": {"notes": ["Through its 8 Cl, Na shares edges with 2 Na and 10 Ag. Through its 4 Cl, Ag1 shares edges with 2 Na, and corners with 8 Ag (Ag–Cl–Ag 126°). Through its 6 Cl, Ag2 shares edges with 4 Na and 2 Ag, and corners with 6 Ag (Ag–Cl–Ag 125 to 126°).", "The relaxed crystal is itself among the listed phases, one from OQMD.", "No lower state came from starting with parallel or opposed spins.", "By the formula's charges, there are holes on its Ag or its anions, which r²SCAN+rVV10 may spread too far. So the real crystal may have moments or a gap, as most other salts with such holes do in our calculations."], "on_the_method": {"known_error": "On compounds with a large volume per atom in our tests, it missed measured formation enthalpies by 0.06 eV per atom and volumes by 1.7% on average. Its competing phases and elements may have used any of our builds. Put on one zero, their energies agreed within 0.13 meV per atom in nine of ten, but about one magnetic run in fifty ended in another state."}}, "run_times": {"relaxation_and_ground_state": ["The learned potential PET-MAD, first guess at the structure, which DFT may not use (10 atoms): 12 s on 4 vCPUs (AMD EPYC).", "r²SCAN+rVV10 single point, 7 runs (10 atoms): from 6 s (96 k-points, light settings) to 28 s (40 k-points, spin-polarised) on 4 vCPUs, summing to 1.8 min.", "r²SCAN+rVV10 single point, 9 runs: from 6 s (10 atoms, 96 k-points, spin-polarised, light settings) to 23 s (20 atoms, 48 k-points, spin-polarised, light settings) on 16 vCPUs, summing to 2.2 min.", "r²SCAN+rVV10 relaxation (10 atoms, 144 k-points, 6 steps): 15 s on 16 vCPUs (Intel Xeon).", "r²SCAN+rVV10 single point with band energies (10 atoms, 168 k-points, bands at 167 k-points): 23 s on 16 vCPUs (Intel Xeon).", "Together these used 53 vCPU-minutes."]}}